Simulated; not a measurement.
{"formula": "TiVCl6", "space_group": "P-31m", "property": "refractive index and optical absorption", "method": {"name": "r²SCAN+U+rVV10 by independent particles, moved to HSE06's gap, without excitons, local fields, phonons or spin–orbit coupling", "program": "dft", "known_error": "We have no test on magnets, and in our tests on 54 other crystals with direct gaps over 1.2 eV, it missed the refractive index measured below the gap by 3% on average."}, "notes": ["In a magnet one shift for all transitions is crude, and those within an ion's own shell, which colour many such crystals, are missing. Local fields would lower the index and the absorption most for light polarised perpendicular to its chains.", "HSE06 can hold up moments and open a false gap in a compound that is really a metal, as many with one d electron or a mixed valence are.", "The onsets share the error of HSE06's gap. In our tests on 44 magnetic insulators of 3d metals, HSE06 missed the measured gap, mostly an edge of absorption, by 0.7 eV on average, and was usually too wide.", "The remaining notes are on the crystal's structure and ground state.", "In our tests on five chlorides and bromides, the gap in r²SCAN with a U was up to 1.5 eV too narrow.", "r²SCAN+U+rVV10 can choose the wrong magnetic order, or give one to a crystal that really has none."], "structure": {"cell": {"a": 6.128, "c": 5.93}, "sites": [["Ti", "1a", 0, 0, 0], ["V", "1b", 0, 0, 0.5], ["Cl", "6k", 0.3082, 0, 0.2403]], "relaxed_in": "r²SCAN+U+rVV10 (U = 1.4 eV on Ti and 1 eV on V)", "starting_structure": "a calculated one from the Open Quantum Materials Database"}, "values": {"refractive_index_at_long_wavelengths": 2.24, "electronic_permittivity": 5.14, "refractive_index_at_589_nm": 1.35, "refractive_index_at_589_nm_by_polarisation": {"across c": 1.95, "along c": 0.15}, "birefringence_at_long_wavelengths": 0.789, "birefringence_at_589_nm": 1.806, "abbe_number": null, "onset_of_direct_absorption_at_1_per_μm_eV": 1.49, "onset_above_band_gap_eV": 0.02, "onset_of_direct_absorption_at_10_per_μm_eV": 1.52, "direct_absorption_at_589_nm_per_μm": 16, "efficiency_of_an_ideal_solar_cell_0.5_μm_thick_by_direct_absorption_percent": 22.4}, "ground_state": {"method": "r²SCAN+U+rVV10", "program": "dft", "energy_above_hull_meV_per_atom": 32, "magnetic_order": "antiferromagnetic"}, "notes_on_the_results": {"notes": ["Every transition is moved up by 0.50 eV, which makes the least direct gap 1.49 eV, as in HSE06. That is also its band gap, to within 0.02 eV.", "The transition across r²SCAN+U+rVV10's least direct gap is forbidden or nearly so: its Kane energy 2|p|²/m is under 0.01 eV. The first transition at that point whose mean Kane energy is 1 eV or more lies 2.35 eV higher. But absorption is strong just above that gap, so the transition across the least direct gap doesn't describe the edge.", "The polarisations' onsets lie close together: their spread, from where one reaches 1 per μm to where all do, is 0.02 eV.", "Up to 8 eV, the mean ε₂, smoothed by 0.1 eV, has peaks of 7.9 at 1.6 eV, 3.8 at 3.9 eV, 3.8 at 5.3 eV and 4.6 at 7.0 eV.", "Light of 589 nm lies above the direct gap, so the index there is the real part of a complex one, which we haven't tested and which can change fast with the wavelength. The mean index doesn't rise from 656 nm to 486, where it is 1.96 and 1.85, so it has no Abbe number.", "The mean indices, the absorption, its onsets and the efficiency are from n and k averaged over the three principal polarisations, whose permittivities are the eigenvalues of the complex tensor. The electronic permittivity is the mean of those eigenvalues in the static limit, and so needn't be the mean index squared. At 589 nm the three polarisations have indices of 0.15, 1.95 and 1.95, and coefficients 4πk/λ of 43, 2.0 and 2.0 per μm. Where the polarisations differ much, a real film or powder can be far from their mean, depending on its grains' size and orientation. For the first polarisation, ε₁ is negative, and a flat face would reflect 89% of the light, so the coefficient says how fast light dies away inside the crystal, and not how much of a beam is absorbed. Strong transitions at lower photon energies push at least one polarisation's ε₁ near or below zero there. Local fields and those transitions' lifetimes would move and weaken that resonance, so the values at this wavelength are only rough.", "Sunlight (AM1.5G) offers 30.2 mA/cm² above the band gap of 1.47 eV, of which a film 500 nm thick on a mirror, with no reflection at its front, absorbs 21.0. With only the radiative loss of a perfect absorber with that gap, a film's efficiency would be 22.4%.", "At photon energies where a polarisation has a negative ε₁ and an ε₂ under 0.05, it reflects light and hardly absorbs it, so its k counts as zero in the absorption, the onsets and the efficiency."]}, "run_times": {"this_property": ["HSE06 single point with band energies (16 atoms, 32 k-points, bands at 1 k-point, spin-polarised): 72 s on 16 vCPUs (Intel Xeon).", "r²SCAN+U+rVV10 single point with independent-particle optics (16 atoms, 144 k-points, 158 bands, k·p interpolation between the k-points, spin-polarised): 74 s on 16 vCPUs (Intel Xeon).", "r²SCAN+U+rVV10 single point with independent-particle optics (16 atoms, 144 k-points, 1 k-point for the optics, 44 empty bands, spin-polarised): 34 s on 16 vCPUs (Intel Xeon).", "Together these used 48 vCPU-minutes."]}}